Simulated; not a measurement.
{"formula": "Pt3AuB", "space_group": "R-3m", "property": "relaxed structure and formation energy", "method": {"name": "r²SCAN", "program": "our DFT code", "known_error": "On alloys and other crystals with few anions or none in our tests, it missed measured formation enthalpies by 0.05 eV per atom and volumes by 1.5% on average. Its competing phases and elements may have used any of our builds. Put on one zero, their energies agreed within 0.13 meV per atom in nine of ten, but about one magnetic run in fifty ended in another state."}, "notes": ["A learned potential took the relaxation's first steps, and DFT finished it. No distortion of lower symmetry was looked for, except any that an order of spins or orbitals brings, so the crystal may be unstable against one.", "The values with spin–orbit coupling rest on a further run, with no atom moved. All the others leave it out. In our tests on six compounds, our DFT code and VASP differed by 0.01 eV per atom on average in the coupling's effect on the formation energy.", "The hull is built from a list of measured and predicted phases of these elements, in the same method. Most of those were relaxed by a learned potential and then loosely by DFT, which in a few left the potential's cell as it was.", "In our tests the cohesive energies of 22 transition metals missed by 0.4 eV per atom on average, and a compound carries its elements' errors in proportion.", "The states at the Fermi level are averaged over about 0.1 eV.", "The formation energy is relative to fcc Pt, fcc Au and α-rhombohedral B."], "values": {"formation_energy_eV_per_atom": -0.207, "energy_above_hull_meV_per_atom": 0, "cohesive_energy_eV_per_atom": 5.54, "band_gap_eV": 0.0, "states_at_fermi_level_per_eV_per_atom": 0.32, "unenhanced_sommerfeld_coefficient_mJ_per_K2_per_mol_of_atoms": 0.75, "density_g_per_cm3": 18.09, "volume_Å3_per_atom": 14.55, "magnetic_order": "none", "formation_energy_with_spin_orbit_eV_per_atom": -0.181, "band_gap_with_spin_orbit_eV": 0.0, "states_at_fermi_level_with_spin_orbit_per_eV_per_atom": 0.34, "dimensions_of_bonding": 3, "is_polar": false, "nearest_neighbours_Å": {"Pt–B": 2.15, "Pt–Au": 2.82}, "neighbours": {"Pt": "2 B at 2.15 and 2.17 Å (98° apart), 7 Pt (2 at 2.80, 3 at 2.84 and 2 at 2.93 Å) and 3 Au (2 at 2.82 and 1 at 2.94 Å)", "Au": "9 Pt (6 at 2.82 and 3 at 2.94 Å) and 1 Au at 2.85 Å", "B": "6 Pt (3 at 2.15 and 3 at 2.17 Å) [BPt₆ trigonal prism]"}, "lowest_mixture_of_other_formulas": [{"formula": "Pt3B", "space_group": "P222_1", "share_of_atoms": 0.8, "formation_energy_eV_per_atom": -0.238, "structure_is_by_analogy": true}, {"formula": "Au", "share_of_atoms": 0.2}], "energy_above_that_mixture_meV_per_atom": -17}, "structure": {"cell": {"a": 5.638, "c": 15.861}, "sites": [["Pt", "18h", 0.1654, 0.8346, 0.4228], ["Au", "6c", 0, 0, 0.09], ["B", "6c", 0, 0, 0.3332]], "relaxed_in": "r²SCAN", "before_relaxation": {"source": "a calculated one from the Alexandria database", "space_group": "R-3m", "cell": {"a": 5.699, "c": 15.94}, "sites": [["Pt", "18h", 0.1653, 0.8347, 0.4227], ["Au", "6c", 0, 0, 0.0901], ["B", "6c", 0, 0, 0.3329]]}}, "notes_on_the_results": {"notes": ["Another structure of this formula, one from OQMD in space group C2/m, lies 3 meV per atom below the crystal, which counts as a tie, and has nearly the same volume.", "No lower state came from starting with parallel spins."]}, "run_times": {"relaxation_and_ground_state": ["The learned potential PET-MAD, first guess at the structure, which DFT may not use (10 atoms): 10 s on 4 vCPUs (Intel Xeon).", "Our DFT code, r²SCAN single point, 5 runs (10 atoms): from 15 s (4×4×4 k-mesh, spin-polarised) to 37 s (9×9×9 k-mesh) on 4 vCPUs (Intel Xeon), summing to 1.9 min.", "Our DFT code, r²SCAN relaxation, 2 runs (10 atoms): 7 s (320 k-points, 5 steps) and 8 s (9×9×9 k-mesh, 4 steps) on 16 vCPUs (AMD EPYC).", "Our DFT code, r²SCAN single point with band energies (10 atoms, 7×7×7 k-mesh, bands at 189 k-points): 6 s on 16 vCPUs (AMD EPYC).", "Our DFT code, r²SCAN single point with density of states (10 atoms, 5×5×5 k-mesh, 10×10×10 k-mesh for the density of states): 20 s on 4 vCPUs (Intel Xeon).", "Our DFT code, r²SCAN+SOC single point with density of states (10 atoms, 5×5×5 k-mesh, 10×10×10 k-mesh for the density of states): 13 s on 16 vCPUs (AMD EPYC).", "Together these used 19 vCPU-minutes."]}}